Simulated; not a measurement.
{"formula": "Ca3Rh4Ge4", "space_group": "Immm", "property": "Bader charges", "method": {"name": "r²SCAN, with Bader's analysis of the density", "program": "our DFT code", "known_error": "In our tests on over 100 crystals, our DFT code's and VASP's mean charges of an element differed by 0.01 e in the median, and by about 0.3 e at most, in perchlorates, where our DFT code's match a calculation with all the electrons."}, "notes": ["Sites are numbered by element in the order of the structure's list, and are given only where an element's atoms differ by 0.05 e or more.", "A Bader charge is not an oxidation state: in a salt it's usually smaller, and in an alloy it also counts how the atoms share the space.", "Our own script averages the atoms' charges, and gives any maximum of the density on a bond between two like atoms of a non-metal or metalloid to those atoms.", "Electrons between the atoms, as in an electride, count as an atom's unless the density has a maximum there."], "structure": {"cell": {"a": 4.075, "b": 4.215, "c": 24.969}, "sites": [["Ca", "2a", 0, 0, 0], ["Ca", "4j", 0.5, 0, 0.1452], ["Rh", "4i", 0, 0, 0.2489], ["Rh", "4j", 0.5, 0, 0.4002], ["Ge", "4i", 0, 0, 0.4501], ["Ge", "4j", 0.5, 0, 0.3022]], "relaxed_in": "r²SCAN", "starting_structure": "a calculated one from the Alexandria database"}, "values": {"mean_charges_e": {"Ca": 1.43, "Rh": -0.85, "Ge": -0.22}, "charges_of_unlike_sites_e": {"Rh1": -0.63, "Rh2": -1.08, "Ge1": -0.48, "Ge2": 0.04}, "mean_basin_volumes_Å3": {"Ca": 13.6, "Rh": 23.0, "Ge": 20.4}}, "ground_state": {"method": "r²SCAN", "program": "our DFT code", "energy_above_hull_meV_per_atom": 54, "magnetic_order": "none"}, "notes_on_the_results": {"notes": ["The remaining notes are on the crystal's structure and ground state.", "Another structure of this formula, one built by analogy with a form of Ca₃Ir₄Ge₄, in space group I-43m, lies 35 meV per atom below the crystal."]}, "run_times": {"this_property": ["Our DFT code, r²SCAN single point with Bader charges (11 atoms, 392 k-points): 78 s on 4 vCPUs (Intel Xeon)."]}}